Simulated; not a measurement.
{"formula": "K2MnPo2", "space_group": "Ibam", "property": "orbital make-up of the electronic states", "method": {"name": "r²SCAN+rVV10, with Löwdin's projections of the states", "program": "our DFT code", "known_error": "In our tests on 61 crystals, our DFT code and VASP agreed within 0.05 eV on a centre and 1 point on a share nine times in ten, but another choice of orbitals often changes a share by 10 to 60% of itself, and typically moves a centre by 0.1 eV, or by 0.3 for an early metal's d and 0.7 for a metal's p."}, "notes": ["Our DFT code projects the states on free atoms' orbitals, made orthogonal by Löwdin's method, and our own script averages over energy, so counts and shares are approximate.", "A shell's centre is the mean energy of the middle 80% of its filled states, over all its element's atoms, and its marks are the means around their 10% and 90% points. Its count includes its share of the bonds, so a formally empty shell has one too.", "Energies are from the valence-band top, and states are counted down to −12 eV, or −17 for K 3p and Po 6p. A shell may have gaps between its marks, so its centre is a mean and needn't be a level. Weight in a distant band can pull a mark far out, and the centre too.", "The shares of the highest filled and the lowest empty state are means over any states that are degenerate with them. Those within 0.3 eV can differ, since a flatter band nearby can outweigh that state.", "These states are calculated without spin–orbit coupling, which would split Po 6p.", "The remaining notes are on the crystal's structure and ground state.", "Nearly all the compounds of Po from which the hull is built are copies of like elements' compounds, so a missing competing phase is likelier than usual.", "Without spin–orbit coupling, the gap in r²SCAN+rVV10 of a compound of Pb, Bi or Po can be far wider than the real one, as it is in PbTe and Bi₂Te₃.", "With spin–orbit coupling a gap in r²SCAN+rVV10 is usually too narrow, so it needn't be nearer the real one than the gap without.", "r²SCAN+rVV10 can choose the wrong magnetic order, or give one to a crystal that really has none."], "caution": "Some of these results are doubtful; see the notes after them.", "structure": {"cell": {"a": 7.542, "b": 14.42, "c": 6.973}, "sites": [["K", "8j", 0.1792, 0.3591, 0], ["Mn", "4a", 0, 0, 0.25], ["Po", "8j", 0.2028, 0.1114, 0]], "relaxed_in": "r²SCAN+rVV10", "starting_structure": "a guess, made by putting other elements into another crystal's structure, with its cell estimated from like compounds, by learned potentials and a fit to DFT's volumes"}, "values": {"filled_shells": {"K 3p": {"electrons_per_atom": 6.0, "centre_eV": -13.96, "lower_mark_eV": -14.0, "upper_mark_eV": -13.9}, "Mn 3d": {"electrons_per_atom": 5.4, "centre_eV": -2.72, "lower_mark_eV": -3.2, "upper_mark_eV": -0.8}, "Po 6p": {"electrons_per_atom": 5.1, "centre_eV": -1.29, "lower_mark_eV": -3.0, "upper_mark_eV": -0.2}}, "shares_within_0.3_eV_of_the_valence_band_top_percent": {"Po 6p": 83, "Mn 3d": 13, "the rest": 4}, "shares_within_0.3_eV_of_the_conduction_band_bottom_percent": {"Mn 3d": 18, "Po 6p": 3, "the rest": 78}, "shares_of_the_highest_filled_state_percent": {"Po 6p": 86, "Mn 3d": 11, "the rest": 3}, "shares_of_the_lowest_empty_state_percent": {"Po 6p": 2, "Mn 3d": 2, "the rest": 96}}, "ground_state": {"method": "r²SCAN+rVV10", "program": "our DFT code", "energy_above_hull_meV_per_atom": 0, "magnetic_order": "antiferromagnetic"}, "notes_on_the_results": {"notes": ["The highest energy at which K 3p holds most of the states is −13.87 eV, and the next band begins 1.70 eV above that.", "The rest of the states lies in shells that aren't named, such as most elements' outer s, or in no orbital, as between the atoms. At the conduction-band bottom it is so large that the named shells are a poor description. Most metals' empty p shells aren't projected on, so their neighbours' counts and shares take in part of that weight."]}, "run_times": {"this_property": ["Our DFT code, r²SCAN+rVV10 single point with density of states (10 atoms, 4×4×4 k-mesh, 9×9×9 k-mesh for the density of states, spin-polarised): 2.8 min on 16 vCPUs (Intel Xeon)."]}}